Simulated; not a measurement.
{"formula": "Ni3Si", "space_group": "P6_3/mmc", "property": "relaxed structure and formation energy", "method": {"name": "r²SCAN", "program": "dft", "known_error": "On alloys and other crystals with few anions or none in our tests, it missed measured formation enthalpies by 0.05 eV per atom and volumes by 1.5% on average. Its competing phases and elements may have used one too. Put on one zero, their energies agreed within 0.13 meV per atom in nine of ten, but about one magnetic run in fifty ended in another state."}, "notes": ["A learned potential took the relaxation's first steps, and DFT finished it. No distortion of lower symmetry was looked for, except any that an order of spins or orbitals brings, so the crystal may be unstable against one.", "The hull is built from a list of measured and predicted phases of these elements, in the same method. Most of those were relaxed by a learned potential and then loosely by DFT, which in a few left the potential's cell as it was.", "In our tests the cohesive energies of 22 transition metals missed by 0.4 eV per atom on average, and a compound carries its elements' errors in proportion.", "The states at the Fermi level are averaged over about 0.1 eV.", "The formation energy is relative to ferromagnetic fcc Ni and diamond Si."], "values": {"formation_energy_eV_per_atom": -0.406, "energy_above_hull_meV_per_atom": 31, "cohesive_energy_eV_per_atom": 5.06, "band_gap_eV": 0.0, "states_at_fermi_level_per_eV_per_atom": 0.49, "unenhanced_sommerfeld_coefficient_mJ_per_K2_per_mol_of_atoms": 1.15, "density_g_per_cm3": 8.13, "volume_Å3_per_atom": 10.42, "magnetic_order": "none", "dimensions_of_bonding": 3, "is_polar": false, "nearest_neighbours_Å": {"Ni–Si": 2.43}, "neighbours": {"Ni": "4 Si (2 at 2.43 and 2 at 2.47 Å) and 8 Ni (4 at 2.44, 2 at 2.45 and 2 at 2.49 Å) [anticuboctahedron]", "Si": "12 Ni (6 at 2.43 and 6 at 2.47 Å) [anticuboctahedron]"}, "shortest_distances_of_other_pairs_Å": {"Si–Si": 3.47}, "lowest_mixture_of_other_formulas": [{"formula": "Ni31Si12", "space_group": "P321", "share_of_atoms": 0.896, "formation_energy_eV_per_atom": -0.466, "structure_is_from": "the Materials Project"}, {"formula": "Ni", "share_of_atoms": 0.104}], "energy_above_that_mixture_meV_per_atom": 12}, "measured": ["Measured on Ni3Si (Pm-3m): band gap 0 eV (metallic, no gap).", "Measured on Ni3Si (Pm-3m): density 7.87 g/cm³.", "Measured on Ni3Si (Pm-3m): density 7.91 g/cm³ (X-ray).", "Measured on Ni3Si (Pm-3m): formation enthalpy -149 kJ/mol (298 K)."], "structure": {"cell": {"a": 4.934, "c": 3.954}, "sites": [["Ni", "6h", 0.8319, 0.6638, 0.25], ["Si", "2c", "1/3", "2/3", 0.25]], "relaxed_in": "r²SCAN", "before_relaxation": {"source": "a calculated one from the Alexandria database", "space_group": "P6_3/mmc", "cell": {"a": 4.993, "c": 3.999}, "sites": [["Ni", "6h", 0.8316, 0.6632, 0.25], ["Si", "2c", "1/3", "2/3", 0.25]]}}, "notes_on_the_results": {"notes": ["The crystal lies 31 meV per atom above another structure of this formula, one from the Materials Project in space group Pm-3m. That structure has a formation energy of −0.437 eV per atom and 10.4 Å³ per atom, and is listed with 4 atoms in its primitive cell. On its own mesh of k-points, that structure's gap is zero in r²SCAN. The Materials Project or the COD lists a sample in that space group.", "The relaxed crystal is itself among the listed phases, one built by analogy with a form of Ni₃Sn.", "No lower state came from starting with parallel spins."]}, "run_times": {"relaxation_and_ground_state": ["The learned potential PET-OMat, first guess at the structure, which DFT may not use (8 atoms): 9 s on 4 vCPUs (AMD EPYC).", "r²SCAN single point, 5 runs (8 atoms): from 6 s (441 k-points, light settings) to 12 s (150 k-points, spin-polarised) on 4 vCPUs (AMD EPYC), summing to 48 s.", "r²SCAN relaxation (8 atoms, 640 k-points, 6 steps): 19 s on 4 vCPUs (AMD EPYC).", "r²SCAN single point with band energies (8 atoms, 640 k-points, bands at 213 k-points): 20 s on 4 vCPUs (AMD EPYC).", "Together these used 6.4 vCPU-minutes."]}}